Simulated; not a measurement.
{"formula": "Mg2MnCo5B2", "space_group": "Pbam", "property": "a calculation that gave no result", "of": {"calculation": "magnetocrystalline anisotropy", "settings": {"functional": "r2SCAN", "self-consistent": false}}, "method": {"name": "magnetocrystalline anisotropy, for the crystal as relaxed in r²SCAN", "program": "dft"}, "notes": ["The remaining notes are on the crystal's structure and ground state.", "r²SCAN puts the magnetic metals Cr, Fe and Co too low in energy beside many of their compounds, so one that has been made can seem unstable, most of all where that element is among its competing phases.", "r²SCAN can give a metal moments that are too large, or that the real one lacks, and can choose the wrong order."], "structure": {"cell": {"a": 8.624, "b": 8.825, "c": 2.839}, "sites": [["Mg", "4g", 0.1904, 0.3351, 0], ["Mn", "2a", 0, 0, 0], ["Co", "2d", 0, 0.5, 0.5], ["Co", "4h", 0.0539, 0.7752, 0.5], ["Co", "4h", 0.2202, 0.0809, 0.5], ["B", "4g", 0.1186, 0.6249, 0]], "relaxed_in": "r²SCAN", "starting_structure": "a calculated one from the Alexandria database"}, "ground_state": {"method": "r²SCAN", "program": "dft", "energy_above_hull_meV_per_atom": 83, "magnetic_order": "antiferromagnetic"}, "notes_on_the_results": {"notes": ["The anisotropy is not settled, since the spins' response to spin–orbit coupling comes out unstable. An unstable response may be the method's fault, or the calculated collinear order may be no minimum.", "The remaining notes are on the crystal's structure and ground state.", "The crystal's relaxation began in space group P4/mbm with 20 atoms in the primitive cell, and didn't keep that symmetry."]}, "run_times": {"this_calculation": ["r²SCAN single point with force-theorem magnetic anisotropy, stopped by an error, 3 runs (20 atoms, 162 k-points, spin-polarised): 2.2 to 3.3 min each on 16 vCPUs, summing to 8.1 min."]}}